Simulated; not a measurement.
{"formula": "UMn5P3", "space_group": "Pnma", "property": "orbital make-up of the electronic states", "method": {"name": "r²SCAN, with Löwdin's projections of the states", "program": "our DFT code", "known_error": "In our tests on 61 crystals, our DFT code and VASP agreed within 0.05 eV on a centre and 1 point on a share nine times in ten, but another choice of orbitals often changes a share by 10 to 60% of itself, and typically moves a centre by 0.1 eV, or by 0.3 for an early metal's d and 0.7 for a metal's p."}, "notes": ["Our DFT code projects the states on free atoms' orbitals, made orthogonal by Löwdin's method, and our own script averages over energy, so counts and shares are approximate.", "A shell's centre is the mean energy of the middle 80% of its filled states, over all its element's atoms, and its marks are the means around their 10% and 90% points. Its count includes its share of the bonds, so a formally empty shell has one too.", "Energies are from the Fermi level, and states are counted down to −12 eV, or −17 for U 6d and P 3p. A shell may have gaps between its marks, so its centre is a mean and needn't be a level. Weight in a distant band can pull a mark far out, and the centre too.", "In reality the 5f states of U are much changed by spin–orbit coupling and by correlation, which are left out, so their figures are only a rough guide.", "Densities of states are of both spins, and are converged to about 5%, except beside narrow peaks and in dips. Those at the Fermi level are averaged over about 0.1 eV, so beside a steep edge they take in its tail.", "The rest of the states lies in shells that aren't named, such as most elements' outer s, or in no orbital, as between the atoms. Most metals' empty p shells aren't projected on, so their neighbours' counts and shares take in part of that weight.", "The d shell of U is wide enough to take in part of the neighbours' states, so its weight in the filled states and at the Fermi level can be too high.", "The remaining notes are on the crystal's structure and ground state.", "A partly filled 5f shell has several states in r²SCAN, and a calculation can end in one that is up to 0.1 eV per atom above the lowest, with another gap and another ranking of the magnetic orders. In our tests, r²SCAN's volumes for metals with moments on uranium ran from 4% too small to 7% too large.", "DFT can miss strong correlation in the 5f bands of uranium, so the real states at the Fermi level may be quite different.", "r²SCAN can give a metal moments that are too large, or that the real one lacks, and can choose the wrong order.", "r²SCAN's large moments on Mn made several metals' volumes over 5% too large in our tests."], "caution": "The crystal's structure or ground state is in some doubt; see the notes after the results.", "values": {"filled_shells": {"U 6d": {"electrons_per_atom": 3.1, "centre_eV": null, "lower_mark_eV": null, "upper_mark_eV": -0.7}, "U 5f": {"electrons_per_atom": 3.0, "centre_eV": -0.71, "lower_mark_eV": -2.9, "upper_mark_eV": -0.2}, "Mn 3d": {"electrons_per_atom": 5.8, "centre_eV": -2.55, "lower_mark_eV": -5.0, "upper_mark_eV": -0.7}, "P 3p": {"electrons_per_atom": 3.8, "centre_eV": -4.77, "lower_mark_eV": -6.6, "upper_mark_eV": -1.9}}, "states_at_the_fermi_level_per_eV_per_atom": 0.49, "mean_states_per_eV_per_atom_in_ranges_from_the_fermi_level": {"−1.5 to 0 eV": 0.91, "−0.3 to 0 eV": 0.71, "0 to 0.3 eV": 0.55, "0 to 1.5 eV": 0.83}, "shares_at_the_fermi_level_percent": {"Mn 3d": 54, "U 5f": 26, "U 6d": 7, "P 3p": 6, "the rest": 7}, "states_at_the_fermi_level_per_eV_per_atom_of_its_element": {"U 6d": 0.29, "U 5f": 1.16, "Mn 3d": 0.48, "P 3p": 0.094}}, "structure": {"cell": {"a": 12.541, "b": 3.645, "c": 11.047}, "sites": [["U", "4c", 0.2101, 0.25, 0.0851], ["Mn", "4c", 0.1803, 0.25, 0.7862], ["Mn", "4c", 0.1921, 0.25, 0.3834], ["Mn", "4c", 0.4368, 0.25, 0.9641], ["Mn", "4c", 0.4829, 0.25, 0.2078], ["Mn", "4c", 0.4884, 0.25, 0.5916], ["P", "4c", 0.1165, 0.25, 0.5841], ["P", "4c", 0.3712, 0.25, 0.7644], ["P", "4c", 0.382, 0.25, 0.4073]], "relaxed_in": "r²SCAN", "starting_structure": "a calculated one from the Materials Project"}, "ground_state": {"method": "r²SCAN", "program": "our DFT code", "energy_above_hull_meV_per_atom": 0, "magnetic_order": "antiferromagnetic"}, "notes_on_the_results": {"notes": ["Part of U 6d lies far down, among the s bands, which pull its lower mark down to −10.3 eV, and can pull its centre too, which comes out at −3.78 eV, so neither is given as a value.", "Within 1.5 eV of the Fermi level the density of states, per eV and atom and averaged over about 0.1 eV, is highest (1.30) at the upper end of that range. Within 1.5 eV of the Fermi level it is lowest (0.48) at +0.05 eV.", "The remaining notes are on the crystal's structure and ground state.", "The ground state's moments on uranium are the spins alone, without the orbital moments that spin–orbit coupling brings. The real moments on uranium, and their order, may be quite different, and in many such metals they vanish.", "In its magnetic order, a distortion shifts atoms by up to 0.07 Å, which is averaged out in the structure that is given."]}, "run_times": {"this_property": ["Our DFT code, r²SCAN single point with density of states (72 atoms, 90 k-points, 324-point k-mesh for the density of states, spin-polarised): 2.6 h on 16 vCPUs (Intel Xeon)."]}}